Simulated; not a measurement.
{"formula": "MnNiPd6", "space_group": "P4/mmm", "property": "Bader charges", "method": {"name": "r²SCAN, with Bader's analysis of the density", "program": "our DFT code", "known_error": "In our tests on over 100 crystals, our DFT code's and VASP's mean charges of an element differed by 0.01 e in the median, and by about 0.3 e at most, in perchlorates, where our DFT code's match a calculation with all the electrons."}, "notes": ["Sites are numbered by element in the order of the structure's list, and are given only where an element's atoms differ by 0.05 e or more.", "A Bader charge is not an oxidation state: in a salt it's usually smaller, and in an alloy it also counts how the atoms share the space.", "Our own script averages the atoms' charges, and gives any maximum of the density on a bond between two like atoms of a non-metal or metalloid to those atoms.", "Electrons between the atoms, as in an electride, count as an atom's unless the density has a maximum there.", "The remaining notes are on the crystal's structure and ground state.", "r²SCAN can give a metal moments that are too large, or that the real one lacks, and can choose the wrong order."], "structure": {"cell": {"a": 3.865, "c": 7.732}, "sites": [["Mn", "1a", 0, 0, 0], ["Ni", "1b", 0, 0, 0.5], ["Pd", "1c", 0.5, 0.5, 0], ["Pd", "1d", 0.5, 0.5, 0.5], ["Pd", "4i", 0, 0.5, 0.2554]], "relaxed_in": "r²SCAN", "starting_structure": "a calculated one from the Alexandria database"}, "values": {"mean_charges_e": {"Mn": 0.97, "Ni": 0.37, "Pd": -0.22}, "charges_of_unlike_sites_e": {"Pd1": -0.32, "Pd2": -0.12, "Pd3": -0.22}, "mean_basin_volumes_Å3": {"Mn": 10.7, "Ni": 11.2, "Pd": 15.6}}, "ground_state": {"method": "r²SCAN", "program": "our DFT code", "energy_above_hull_meV_per_atom": 37, "magnetic_order": "ferromagnetic"}, "run_times": {"this_property": ["Our DFT code, r²SCAN single point with Bader charges (8 atoms, 784 k-points, spin-polarised): 88 s on 4 vCPUs (AMD EPYC)."]}}